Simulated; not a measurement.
{"defect": "interstitial Zn", "place": "4.9 Å into the amorphous Al₂O₃ from interface 2, amorphous In₃GaZn₂O₈ over amorphous Al₂O₃", "stack": "amorphous Al₂O₃ on amorphous In₃GaZn₂O₈", "series": ["interstitial Zn in a stack of amorphous Al₂O₃ on amorphous In₃GaZn₂O₈, by its depth at interface 1, amorphous In₃GaZn₂O₈ under amorphous Al₂O₃"], "model": "The clean cell has 270 atoms and is 11.0 × 11.0 Å in the plane. It repeats 15 Å of amorphous In₃GaZn₂O₈ and 12 Å of amorphous Al₂O₃, with no vacuum. The periodic stack has 15 Å of amorphous In₃GaZn₂O₈ and 12 Å of amorphous Al₂O₃, with two abrupt interfaces and no hydrogen. Both glasses were melted and quenched together, with walls to keep their cations from mixing, on the learned potential NEP89, and then annealed on the learned potential PET-MAD, while a restraint kept the layers from polarising along the normal. This one was chosen from 8 that r²SCAN relaxed, by their energies, gaps, built-in fields and odd coordinations. It was quenched as InGaZnO₄, and In then replaced half of the Ga, evenly in depth and on the sites with more neighbours. r²SCAN aged it by keeping whichever of 882 local disturbances lowered it, and relaxed its atoms and its period at a fixed area. The glass rearranged on that replacement, with atoms moving by up to 2.1 Å, so a site may have other neighbours than in the InGaZnO₄ stack. It is one model of many possible local structures.", "method": "Plane-wave PAW DFT in our DFT code, with waves that fade out about a cutoff of 510 eV and end at 561, the one k-point (¼, ¼, ¼) and 0.01 eV of Gaussian smearing. The meta-GGA r²SCAN and the screened hybrid HSE06 each relaxed all the atoms, at a fixed lattice. The learned potential PET-MAD, which knows no charge, relaxed 82 starts near this site and proposed 28 forms. Rough neutral single points, and then the relaxed states' orbitals, suggested which charges could be stable with the Fermi level between about -0.3 and 3.9 eV on HSE06's scale below. No charge past ±4 was tried, nor past ±2 in a cell that differs from the clean one only by an O atom or an added H. r²SCAN relaxed the likeliest forms, and some that were built by rule, with the charge +2, +1 or 0. In each charge that it held, it also relaxed any new form among the lowest two that another learned potential found from those forms and 32 or more distortions. That search had two rounds, whose starts and forms are counted together, repeats included. The second had more and other distortions, and handed up to twice as many forms to r²SCAN. HSE06 relaxed the lowest of them and further starts, with the charge +2 or +1. Each charge's lowest state was then solved again, in every functional, with a free spin and a search for lower electronic states. A charge counts only if it stays at the defect. Its periodic images are removed by this study's own solution of Komsa and Pasquarello's model, with a Gaussian charge and a fitted dipole between layers of calculated permittivity, lined up at the far atoms. As a check, HSE06 relaxed each state again in a cell of twice the area, without that search. A layer's band edges are calculated apart, in the same functional on a k-mesh, and lined up by the potential at its inner atoms. They are the bulk material's, and lack a thin layer's confinement, though a monolayer's are those of the lone sheet. A crystal's have r²SCAN's shift from spin–orbit coupling, which nothing else has, and a glass's lie in the tails of its bands. No energy has vibrations or temperature.", "known_errors": "Against 10 measured levels of dangling bonds at Si and SiC under SiO₂, HSE06 was 0.58 eV off on average (28% of the gap). That failed our check, as it did no better between like cases than predicting no change. On Si its +1/0 levels were on average 0.31 eV too low (28%), and its 0/−1 levels 0.13 eV too high (12%). On SiC those of a C adatom over a second-layer C, which may not be the measured centre, were 2.01 eV too high (62%). Against 46 measured levels of main-group defects in bulk crystals, placed in the middle of such stacks' channels, HSE06 gave a value for 43, and was 0.13 eV off on average (7% of the gap). That missed our marks, but beat predicting no change between like cases. Against 24 measured levels of transition metals placed likewise, HSE06 was 0.18 eV off on average (13% of the gap). That passed our check. Against 9 measured levels in insulators, which are less surely assigned, HSE06 gave a value for 7, and was 0.54 eV off on average (8% of the insulator's calculated gap), mostly too low. That missed our marks, but beat predicting no change between like cases. Against 36 measured valence offsets at insulators, HSE06 was 0.73 eV off on average (36% of their size), mostly too low. That missed our marks, but beat predicting no change between like cases. HSE06's isotropic hyperfine couplings were a median of 22% from 9 measured ones. That missed our marks, but beat predicting no change between like cases. A 4×4 k-mesh moved r²SCAN's formation energies of seven defects by up to 0.03 eV (about 1%) in a stack on Si that is 12 Å wide, and a Si vacancy's by 0.18 eV (about 5%) in one of 11 Å. The search for forms had one round unless the method says two, and it can miss a lower one, above all in a glass. After one round, a harder search put some charge over 0.1 eV lower in r²SCAN in 18 of 70 random defects, by 0.55 eV on average (19% of those formation energies) and up to 1.3. After two, a third round did so in 8 of 50 others, by 0.47 eV on average (23% of those formation energies) and up to 1.0. A state with fewer than two unpaired electrons had our DFT code's light search for lower electronic states, and its standard one lowered none of 180 such states. In 139 defects, VASP's r²SCAN levels on the same structures differed by 0.02 eV on average (0.8% of the first layer's HSE06 gap).", "notes": ["A cell of twice the area moves HSE06's energy of charge +2 by +0.34 eV, so the values aren't converged to better than that.", "None of the other charges that were tried gave HSE06 a deep level in that range. This cell can't show a shallow level.", "The defect may have further levels in its own layer's wider gap, since a charge whose orbital lies in the bands of amorphous In₃GaZn₂O₈ can't be kept on it here."], "conventions": "Edges, levels and orbitals count from each functional's own valence edge of amorphous In₃GaZn₂O₈, where that layer comes nearest to the defect. A formation energy has the Fermi level there, and exchanges atoms with hcp Zn. A solid element has its r²SCAN structure, a dense k-mesh, and no spin unless it's Cr, Mn, Fe, Co or Ni. A hybrid's energy for a metal is a doubtful zero, as the program often warned there of an unstable state, and its search lowered Co and Ni by 0.1 to 0.3 eV an atom. Atoms keep their numbers in the clean stack. The near atoms' places count from the defect's centre, with z across the layers. Each is at its periodic image nearest that, so a bond may cross the cell's edge. An IAO charge is an atom's charge in our DFT code's intrinsic atomic orbitals.", "band_edges_eV": {"HSE06": {"amorphous In₃GaZn₂O₈": {"valence": 0.0, "conduction": 2.26}, "amorphous Al₂O₃": {"valence": -0.27, "conduction": 5.17}}, "HISS": {"amorphous In₃GaZn₂O₈": {"valence": 0.0, "conduction": 3.19}, "amorphous Al₂O₃": {"valence": -0.36, "conduction": 6.15}}, "TASK": {"amorphous In₃GaZn₂O₈": {"valence": 0.0, "conduction": 2.07}, "amorphous Al₂O₃": {"valence": -0.39, "conduction": 5.73}}, "r²SCAN": {"amorphous In₃GaZn₂O₈": {"valence": 0.0, "conduction": 1.18}, "amorphous Al₂O₃": {"valence": -0.26, "conduction": 4.11}}}, "lowest held charges as the Fermi level rises through the gap of amorphous In₃GaZn₂O₈": {"HSE06": ["+2"], "HISS": ["+2"], "TASK": ["+2"], "r²SCAN": ["+2"]}, "charge_states": [{"charge": "+2", "formation_energy_eV": {"HSE06": -5.45, "HISS": -6.79, "r²SCAN": -3.72}, "in_HSE06": {"net_spin_moment_mu_B": 0, "atoms": [{"atom": "Zn271", "bonds_angstrom": {"O251": 1.89, "O212": 1.927, "O107": 1.939, "O220": 2.114}, "bond_angles_degrees": [83.2, 91.9, 97.7, 118.9, 125.2, 143.8], "iao_charge": 1.57}, {"atom": "Ga5", "bonds_angstrom": {"O121": 1.85, "O89": 1.863, "O135": 1.878, "O257": 1.892}, "bond_angles_degrees": [94.1, 102.6, 104.0, 106.7, 119.1, 124.6], "iao_charge": 1.09, "iao_charge_in_the_clean_stack": 1.07}, {"atom": "O96", "bonds_angstrom": {"Al143": 1.815, "In19": 2.043, "In9": 2.17}, "bond_angles_degrees": [94.7, 121.0, 132.8], "iao_charge": -0.88, "iao_charge_in_the_clean_stack": -0.83}, {"atom": "In25", "bonds_angstrom": {"O106": 2.045, "O225": 2.08, "O117": 2.082, "O122": 2.144, "O264": 2.287}, "iao_charge": 1.33, "iao_charge_in_the_clean_stack": 1.31}, {"atom": "O229", "bonds_angstrom": {"Al171": 1.831, "Al188": 1.835, "Al172": 1.912}, "bond_angles_degrees": [95.9, 98.4, 98.4], "iao_charge": -0.91, "iao_charge_in_the_clean_stack": -0.86}, {"atom": "Zn44", "bonds_angstrom": {"O138": 1.891, "O193": 1.893, "O74": 2.097, "O104": 2.206}, "bond_angles_degrees": [87.0, 87.6, 91.5, 106.0, 107.0, 157.5], "iao_charge": 1.51, "iao_charge_in_the_clean_stack": 1.52}, {"atom": "O264", "bonds_angstrom": {"Al178": 1.779, "In14": 2.134, "In25": 2.287}, "bond_angles_degrees": [93.4, 107.4, 112.2], "iao_charge": -0.91, "iao_charge_in_the_clean_stack": -1.0}, {"atom": "Zn46", "bonds_angstrom": {"O65": 1.997, "O114": 1.997, "O77": 2.143, "O92": 2.216}, "bond_angles_degrees": [84.3, 90.9, 98.8, 107.3, 130.4, 133.7], "iao_charge": 1.55, "iao_charge_in_the_clean_stack": 1.54}], "new_bonds_angstrom": {"In25–O264": 2.29, "Zn44–O104": 2.21, "Zn46–O77": 2.14, "O82–Al149": 2.18, "O107–Zn271": 1.94, "O124–Al144": 1.9, "O134–Al171": 2.12, "Al162–O239": 1.86, "Al188–O229": 1.84, "Al190–O211": 1.91, "O212–Zn271": 1.93, "O220–Zn271": 2.11, "O251–Zn271": 1.89}, "broken_bonds_angstrom": {"Ga5–O96": 2.75, "In25–O229": 3.39, "Zn44–O264": 2.59, "Zn46–O136": 2.92, "O82–Al176": 3.06, "O89–Al143": 2.85, "O124–Al152": 2.82, "O124–Al155": 2.93, "Al145–O211": 2.76, "Al162–O212": 2.85, "Al165–O251": 2.77, "Al187–O249": 2.79}, "largest_move_of_a_host_atom_angstrom": {"within 5 Å": 1.07, "beyond": 0.76}, "included_correction_for_periodic_images_eV": 0.19, "near_atoms_angstrom": {"Zn271": [0.0, 0.0, 0.0], "O251": [-1.23, -0.37, 1.38], "O212": [-0.22, 1.9, 0.22], "O107": [1.88, 0.01, -0.45], "O220": [-0.18, -1.05, -1.83], "O201": [1.03, -2.47, 0.36], "Al188": [1.46, -0.24, -2.33], "Al167": [0.05, -2.69, -1.07], "O228": [0.92, 1.65, -2.29], "Al165": [-0.57, 2.28, 1.84], "Al156": [-0.07, 2.82, -1.27], "Al187": [-0.67, -0.59, 3.02], "Al144": [2.99, 0.71, 0.87], "Al190": [2.68, -1.8, -0.17], "O234": [-1.5, -2.86, -0.32], "Al159": [-3.0, -0.63, 1.09], "O269": [2.02, 1.89, 1.85], "O229": [1.08, -0.11, -4.13], "Al171": [0.38, 1.58, -4.13], "O92": [-1.86, -0.56, 4.31], "O122": [-1.49, -1.8, -4.56], "Al172": [2.82, 0.4, -4.74], "In9": [-1.27, 1.23, 5.42], "Al143": [-3.74, 0.07, 4.31], "O89": [-2.65, 2.69, 4.6], "Al178": [-3.22, -2.14, -4.95], "O114": [-1.78, -3.68, 5.05], "Zn46": [-2.02, -1.95, 6.02], "In25": [-0.78, -1.55, -6.57], "O96": [-3.28, 0.65, 5.97], "O106": [-1.87, 0.14, -6.96], "O225": [-0.03, -3.49, -6.6], "O264": [-2.79, -2.64, -6.61], "Ga5": [-3.62, 3.38, 6.03], "O77": [-0.6, -2.78, 7.4], "O117": [0.43, -1.05, -8.19], "O65": [-3.5, -2.22, 7.34], "O135": [-3.87, 5.19, 5.6], "In14": [-2.39, -4.73, -6.74], "In19": [-4.07, -0.23, 7.64], "O257": [-5.46, 3.06, 6.33], "O121": [-2.82, 3.47, 7.7], "O193": [-4.23, -1.1, -8.61], "Zn44": [-3.95, -2.95, -8.9], "O138": [-3.35, -4.71, -8.53], "O74": [5.18, -3.78, -9.36], "O104": [-3.45, -3.17, -11.03]}}, "change of HSE06's formation energy in a cell of twice the area, eV": 0.34, "higher_forms_without_the_electronic_search": {"r²SCAN": [{"eV_higher": 0.58, "net_spin_moment_mu_B": 0, "new_bonds_angstrom": {"In25–O264": 2.33, "Zn44–O104": 2.21, "O107–Zn271": 1.95, "O134–Al171": 1.96, "Al188–O229": 1.82, "Al190–O211": 1.93, "O212–Zn271": 2.07, "O220–Zn271": 2.25, "O251–Zn271": 1.94}, "broken_bonds_angstrom": {"In25–O229": 3.24, "Zn44–O264": 2.51, "O107–Al188": 2.41, "O124–Al190": 2.3, "O134–Al179": 2.61, "Al145–O211": 2.73, "Al165–O251": 2.66, "Al187–O249": 2.59}}, {"eV_higher": 0.62, "net_spin_moment_mu_B": 0, "new_bonds_angstrom": {"In25–O264": 2.32, "Zn44–O104": 2.22, "O107–Zn271": 1.97, "O134–Al171": 1.97, "Al156–O210": 2.18, "Al188–O229": 1.82, "O212–Zn271": 2.07, "O220–Zn271": 2.28, "O228–Zn271": 2.24, "O251–Zn271": 1.95}, "broken_bonds_angstrom": {"In25–O229": 3.22, "Zn44–O264": 2.48, "O107–Al188": 2.46, "O134–Al179": 2.61, "Al165–O251": 2.63}}, {"eV_higher": 1.54, "net_spin_moment_mu_B": 0, "new_bonds_angstrom": {"O71–Zn271": 2.2, "O79–Zn271": 2.2, "O134–Al171": 1.97, "O205–Zn271": 2.05, "O251–Zn271": 2.07}, "broken_bonds_angstrom": {"O134–Al179": 2.67, "Al165–O251": 2.6, "Al171–O205": 2.98}}]}}], "charges_tried_and_not_held": {"HSE06": {"+1": "an electron lay in the stack's own empty states, wholly or in part"}, "r²SCAN": {"+1": "an electron lay in the stack's own empty states, wholly or in part", "0": "an electron lay in the stack's own empty states, wholly or in part"}}, "agreement_of_the_functionals": {"formation_energies_of_one_sign": "1 of 1"}, "run_times": ["r²SCAN relaxation in our DFT code (270 atoms): 64 s on 16 vCPUs (AMD EPYC).", "search of the defect's forms with the learned potential PET-MAD, 2 runs (271 atoms): 392 to 461 s each on 16 vCPUs (Intel Xeon).", "r²SCAN single point with a search for lower states in our DFT code (270 atoms): 129 s on 16 vCPUs (AMD EPYC).", "r²SCAN rough single points on the proposed forms in our DFT code, 4 runs (271 atoms): 78 to 347 s each on 16 vCPUs (Intel Xeon 6975P-C).", "r²SCAN relaxation in our DFT code, 10 runs (270 to 271 atoms): 13 to 20 s each on one H100.", "relaxations with a learned potential, and not DFT, 2 runs (271 atoms): 9 to 25 s each on one shared H100.", "r²SCAN single point with a search for lower states in our DFT code (271 atoms): 18 s on one H100.", "HSE06 relaxation in our DFT code, 2 runs (270 to 540 atoms): 25 to 32 s each on one H200.", "HSE06 single point with a search for lower states in our DFT code (270 atoms): 598 s on 32 vCPUs (AMD EPYC).", "HSE06 relaxation in our DFT code, 3 runs (271 to 541 atoms): 20 to 51 s each on one H100.", "HSE06 single point with a search for lower states in our DFT code (271 atoms): 38 s on one H100.", "HISS single point with a search for lower states in our DFT code (271 atoms): 61 s on one H100.", "HISS single point with a search for lower states in our DFT code (270 atoms): 909 s on 32 vCPUs (Intel Xeon).", "TASK single point with a search for lower states in our DFT code (271 atoms): 13 s on one H100.", "TASK single point with a search for lower states in our DFT code (270 atoms): 136 s on 16 vCPUs (AMD EPYC)."]}